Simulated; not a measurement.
{"formula": "Ba2PbUO6", "space_group": "Fm-3m", "property": "electric field gradients and quadrupole couplings", "method": {"name": "r²SCAN", "program": "dft", "known_error": "In our tests on 74 crystals, 83 quadrupole couplings of various elements lay typically 10% from the measured ones, and within 25% four times in five, though small ones can be far off."}, "notes": ["The gradients are for atoms at rest. Vzz is the tensor's principal value of largest size. A coupling is the size of eQVzz/h, for the isotope's tabulated quadrupole moment Q (Stone, IAEA, INDC(NDS)-0833, 2021).", "Spin–orbit coupling is left out, which can move the gradients at and beside Pb and U. In our tests it moved some heavy elements' by next to nothing, and Bi's in Bi₂Se₃ by over half.", "The remaining notes are on the crystal's structure and ground state.", "Where empty 5f levels set the gap, that in r²SCAN can be far narrower than a hybrid functional's, and we haven't tested it against measurement.", "With spin–orbit coupling a gap in r²SCAN is usually too narrow, so it needn't be nearer the real one than the gap without."], "values": {"sites": {"Ba": {"Vzz_1e21_V_per_m2": 0.0}, "Pb": {"Vzz_1e21_V_per_m2": 0.0}, "U": {"Vzz_1e21_V_per_m2": 0.0}, "O": {"Vzz_1e21_V_per_m2": 0.88, "asymmetry": 0.0, "Vzz_axis": "along ⟨100⟩ (towards a neighbouring U)", "isotope": "17O", "quadrupole_coupling_size_MHz": 0.547, "highest_NQR_line_MHz": 0.164}}}, "structure": {"cell": {"a": 8.961}, "sites": [["Ba", "8c", 0.25, 0.25, 0.25], ["Pb", "4a", 0, 0, 0], ["U", "4b", 0.5, 0.5, 0.5], ["O", "24e", 0.2686, 0, 0]], "relaxed_in": "r²SCAN", "starting_structure": "a calculated one from the Materials Project"}, "ground_state": {"method": "r²SCAN", "program": "dft", "energy_above_hull_meV_per_atom": 115, "magnetic_order": "none"}, "notes_on_the_results": {"notes": ["Among the atoms of O, Vzz lies along 3 different directions.", "By Löwdin's projections, O's p orbital along the axis of Vzz holds 1.54 electrons, and the two across it 1.65 each on average. These counts move charge from anions to cations, so they compare only between sites with like neighbours, and to about 0.03 electron. In our tests an imbalance of under 0.2 electron followed the gradient poorly."]}, "run_times": {"this_property": ["r²SCAN single point with electric field gradients (10 atoms, 6×6×6 k-mesh): 9 s on 4 vCPUs (AMD EPYC).", "r²SCAN single point (10 atoms, 6×6×6 k-mesh): 9 s on 4 vCPUs (AMD EPYC).", "Together these used 72 vCPU-seconds."]}}